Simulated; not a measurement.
{"formula": "NiAu6Zn2", "space_group": "C2/m", "property": "relaxed structure and formation energy", "method": {"name": "r²SCAN", "program": "our DFT code", "known_error": "On alloys and other crystals with few anions or none in our tests, it missed measured formation enthalpies by 0.05 eV per atom and volumes by 1.5% on average. Its competing phases and elements may have used any of our builds. Put on one zero, their energies agreed within 0.13 meV per atom in nine of ten, but about one magnetic run in fifty ended in another state."}, "notes": ["A learned potential took the relaxation's first steps, and DFT finished it. No distortion of lower symmetry was looked for, except any that an order of spins or orbitals brings, so the crystal may be unstable against one.", "The values with spin–orbit coupling rest on a further run, with no atom moved. All the others leave it out. In our tests on six compounds, our DFT code and VASP differed by 0.01 eV per atom on average in the coupling's effect on the formation energy.", "The hull is built from a list of measured and predicted phases of these elements, in the same method. Most of those were relaxed by a learned potential and then loosely by DFT, which in a few left the potential's cell as it was.", "In our tests the cohesive energies of 22 transition metals missed by 0.4 eV per atom on average, and a compound carries its elements' errors in proportion.", "The states at the Fermi level are averaged over about 0.1 eV.", "A label such as Au1 counts that element's sites, in the structure's order.", "The formation energy is relative to ferromagnetic fcc Ni, fcc Au and hcp Zn.", "Our list of phases has no other structure of this formula, so none was compared."], "structure": {"cell": {"a": 8.612, "b": 4.088, "c": 8.424, "beta": 104.65}, "sites": [["Ni", "2a", 0, 0, 0], ["Au", "4i", 0.0015, 0, 0.6876], ["Au", "4i", 0.3331, 0, 0.4423], ["Au", "4i", 0.3372, 0, 0.096], ["Zn", "4i", 0.3356, 0, 0.7819]], "relaxed_in": "r²SCAN", "before_relaxation": {"source": "a calculated one from the Alexandria database", "space_group": "C2/m", "cell": {"a": 8.856, "b": 4.153, "c": 8.476, "beta": 106.9}, "sites": [["Ni", "2a", 0, 0, 0], ["Au", "4i", 0.0032, 0, 0.6848], ["Au", "4i", 0.332, 0, 0.4418], ["Au", "4i", 0.3377, 0, 0.096], ["Zn", "4i", 0.3374, 0, 0.7812]]}}, "values": {"formation_energy_eV_per_atom": -0.094, "energy_above_hull_meV_per_atom": 38, "cohesive_energy_eV_per_atom": 3.22, "band_gap_eV": 0.0, "states_at_fermi_level_per_eV_per_atom": 0.3, "unenhanced_sommerfeld_coefficient_mJ_per_K2_per_mol_of_atoms": 0.72, "density_g_per_cm3": 15.87, "volume_Å3_per_atom": 15.94, "magnetic_order": "none", "formation_energy_with_spin_orbit_eV_per_atom": -0.105, "band_gap_with_spin_orbit_eV": 0.0, "states_at_fermi_level_with_spin_orbit_per_eV_per_atom": 0.31, "dimensions_of_bonding": 3, "is_polar": false, "nearest_neighbours_Å": {"Au–Zn": 2.64, "Ni–Au": 2.64, "Au–Au": 2.79}, "neighbours": {"Ni": "8 Au (2 at 2.64, 4 at 2.72 and 2 at 2.81 Å) and 4 Zn at 2.87 Å [cuboctahedron]", "Au1": "1 Ni at 2.64 Å, 3 Zn (2 at 2.72 and 1 at 2.78 Å) and 8 Au at 2.81 to 3.15 Å [cuboctahedron]", "Au2": "9 Au at 2.79 to 3.01 Å and 3 Zn (1 at 2.86 and 2 at 2.91 Å) [cuboctahedron]", "Au3": "4 Zn (1 at 2.64, 1 at 2.74 and 2 at 2.87 Å), 3 Ni (2 at 2.72 and 1 at 2.81 Å) and 5 Au (2 at 2.80, 2 at 2.85 and 1 at 2.93 Å) [cuboctahedron]", "Zn": "10 Au at 2.64 to 2.91 Å and 2 Ni at 2.87 Å [cuboctahedron]"}, "lowest_mixture_of_other_formulas": [{"formula": "Au3Zn", "space_group": "Cmce", "share_of_atoms": 0.889, "formation_energy_eV_per_atom": -0.149, "structure_is_from": "the Materials Project"}, {"formula": "Ni", "share_of_atoms": 0.111}], "energy_above_that_mixture_meV_per_atom": 38}, "notes_on_the_results": {"notes": ["No lower state came from starting with parallel or opposed spins."]}, "run_times": {"relaxation_and_ground_state": ["The learned potential PET-OMat, first guess at the structure, which DFT may not use (9 atoms): 14 s on 4 vCPUs (AMD EPYC).", "Our DFT code, r²SCAN single point, 4 runs (9 atoms): from 16 s (240 k-points, light settings) to 23 s (72 k-points, spin-polarised) on 4 vCPUs (AMD EPYC), summing to 71 s.", "Our DFT code, r²SCAN single point, 9 runs: from 10 s (9 atoms, 240 k-points, spin-polarised, light settings) to 63 s (18 atoms, 120 k-points, spin-polarised, light settings) on 16 vCPUs, summing to 3.6 min.", "Our DFT code, r²SCAN relaxation, 2 runs (9 atoms): 11 s (288 k-points, 8 steps) and 22 s (576 k-points, 6 steps) on 16 vCPUs (AMD EPYC).", "Our DFT code, r²SCAN single point with band energies (9 atoms, 300 k-points, bands at 414 k-points): 17 s on 16 vCPUs (AMD EPYC).", "Our DFT code, r²SCAN single point with density of states (9 atoms, 144 k-points, 1,152-point k-mesh for the density of states): 17 s on 16 vCPUs (AMD EPYC).", "Our DFT code, r²SCAN+SOC single point with density of states (9 atoms, 144 k-points, 1,152-point k-mesh for the density of states): 43 s on 16 vCPUs (AMD EPYC).", "Together these used 92 vCPU-minutes."]}}